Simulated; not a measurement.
{"material": "Fm-3m ThN(100) on P-31m Ta₂N(10-10)", "family": "joints between two conductors", "design": {"substrate": "Ta2N", "film": "ThN", "fit": 1}, "method": "One abrupt interface between two stoichiometric slabs in vacuum, at 0 K, with the film strained to the substrate. Indices are on the axes of each space group's standard setting. Each crystal was relaxed beforehand in r²SCAN+rVV10 in VASP. The learned potential PET-MAD ranked its faces and endings, and with D3 chose the arrangement, and but for magnetic metals and some other magnets set the film's thinning and inner displacements and each slab's far face, which DFT holds as they are. r²SCAN+rVV10 in our DFT code (PAW, 480 eV, dipole correction) relaxed up to 6 Å on each side of the interface, and the same atoms of each slab alone, for up to three pairs of endings. The values are those of the pair with the highest work of separation less the cost of its two cuts, which is the potential's less what the bare slabs gain in DFT.", "check_against_measurements": {"summary": "The works were compared with published values for 30 pairs. The 6 pairs of solid elements, whose values rest on estimated surface energies, were 0.27 J/m² off (root mean square), but the 24 of a metal on a carbide, nitride or boride, mostly measured as liquid drops and then raised by 28% (the median by which the solid metals' calculated surface energies exceed their liquids' measured surface tensions), were 1.3 J/m² too high on average, and their differences hardly beat predicting none (1.15 against 1.26 J/m²). The work functions of 41 faces, nearly all of elements, were 0.31 eV off, and 0.11 eV too low on average. Works between other compounds, and the distance, are unchecked. About a fifth of the library was added after this comparison: most of its magnets, ordered alloys and semimetals, every crystal of over 24 atoms, and those with Pr, Nd or a noble gas.", "properties": {"work of separation": {"bar": "missed, with an error in a change of 1.18 J/m², against a bar of 0.45 and 1.44 for predicting no change", "least_change_taken_as_resolved": "1.45 J/m²"}, "contact potential": {"bar": "missed, with an error in a change of 0.41 eV, against a bar of 0.30 and 0.82 for predicting no change", "least_change_taken_as_resolved": "0.45 eV"}}}, "warnings": ["Nothing tests how far the two crystals would react in time, or whether this interface could be grown. Other faces, endings or oxygen contents can give very different values."], "substrate": {"formula": "Ta2N", "space_group": "P-31m", "lattice_lengths_A": [5.279, 5.279, 4.923], "face": "(10-10)", "cells_in_the_ending": 1, "outer_planes_before_relaxing": "Ta₂N, Ta₂N at 1.5 Å", "on_the_relaxed_bare_face": "each element's outermost atom lies at a depth of 0.0 Å for N and 0.1 Å for Ta", "bare_work_function_eV": 4.26}, "film": {"formula": "ThN", "space_group": "Fm-3m", "lattice_lengths_A": [5.16, 5.16, 5.16], "face": "(100)", "cells_in_the_ending": 1, "outer_planes_before_relaxing": "ThN, ThN at 2.6 Å", "on_the_relaxed_bare_face": "each element's outermost atom lies at a depth of 0.0 Å for N and 0.0 Å for Th", "note": "The lattice lengths are the unstrained crystal's, and the bare levels the strained film's.", "bare_work_function_eV": 2.48}, "fit": "2 cells of ThN(100) on 1 of Ta₂N(10-10), with [010] along [0001], in 26.0 Å² and 47 atoms; the film is strained by +2.3% and −4.6% in the plane and +1.3% along its normal", "values": {"work_of_separation_J_per_m2": 4.6, "shortest_distance_across_A": 2.16, "contact_potential_eV": -1.78}, "standard_errors": {}, "definitions": {"work_of_separation_J_per_m2": "The energy to part the interface into two relaxed slabs, with the film still strained.", "shortest_distance_across_A": "The shortest distance between an atom of the substrate and one of the film.", "contact_potential_eV": "The film's work function less the substrate's, on the bare faces that join."}, "search": ["the learned potential PET-MAD, with D3's dispersion, relaxed 32 placings, and has a work of separation of 4.51 J/m² for this one", "Ta₂N ends, before relaxing and in one cell of its face, in Ta₂N, Ta₂N at 1.5 Å", "ThN ends, before relaxing and in one cell of its face, in ThN, ThN at 2.6 Å"], "other_endings": [], "bonding": "shortest distance across 2.16 Å (N–Ta, the film's atom first); contacts within 1.17 times their covalent radii and 0.7 Å of both atoms' shortest: N–Ta 7.7 per nm² at 2.16 Å, Th–N 7.7 per nm² at 2.66 Å", "structure": {"cell_A": [[4.923, 0.0, 0.0], [0.0, 5.279, 0.0], [0.0, 0.0, 38.4]], "symbols": "Ta Ta N Ta Ta N Ta Ta N Ta Ta N Ta Ta N Ta Ta N Ta Ta N Ta Ta N Ta Ta N Th N Th N Th N Th N Th N Th N Th N Th N Th N Th N", "substrate_atoms": 27, "positions_from_the_learned_potential_A": [[1.42, 4.35, 7.11], [3.49, 0.93, 7.12], [2.46, 2.64, 6.97], [3.71, 3.54, 8.49], [1.21, 1.74, 8.49], [4.92, 0.0, 8.42], [3.71, 0.86, 10.02], [1.21, 4.42, 10.02], [2.46, 2.64, 10.02], [1.22, 1.77, 11.55], [3.7, 3.51, 11.55], [2.46, 5.28, 11.55], [3.71, 0.88, 13.07], [1.21, 4.4, 13.07], [0.0, 2.64, 13.07], [3.71, 3.52, 14.6], [1.21, 1.76, 14.6], [2.46, 0.0, 14.6], [1.2, 4.39, 16.1], [3.72, 0.88, 16.1], [2.46, 2.64, 16.13], [3.7, 3.52, 17.67], [1.23, 1.75, 17.68], [0.0, 5.28, 17.65], [3.69, 0.94, 19.13], [1.24, 4.35, 19.13], [2.46, 2.64, 19.22], [3.7, 3.96, 31.43], [3.69, 1.33, 31.34], [3.69, 1.33, 28.87], [3.69, 3.97, 29.03], [3.69, 3.97, 26.34], [3.69, 1.33, 26.34], [3.69, 1.31, 23.78], [3.7, 3.99, 23.81], [3.68, 3.87, 21.18], [3.73, 1.14, 21.3], [1.23, 1.32, 31.43], [1.23, 3.97, 31.34], [1.23, 3.97, 28.87], [1.23, 1.33, 29.03], [1.23, 1.33, 26.34], [1.23, 3.97, 26.34], [1.23, 3.98, 23.78], [1.22, 1.31, 23.81], [1.24, 1.42, 21.18], [1.2, 4.15, 21.3]], "relaxed_positions_A": [[1.42, 4.35, 7.11], [3.49, 0.93, 7.12], [2.46, 2.64, 6.97], [3.71, 3.54, 8.49], [1.21, 1.74, 8.49], [4.92, 0.0, 8.42], [3.71, 0.86, 10.02], [1.21, 4.42, 10.02], [2.46, 2.64, 10.02], [1.22, 1.77, 11.55], [3.7, 3.51, 11.55], [2.46, 5.28, 11.55], [3.71, 0.88, 13.07], [1.21, 4.4, 13.07], [0.0, 2.64, 13.07], [3.71, 3.52, 14.61], [1.21, 1.76, 14.6], [2.46, -0.0, 14.6], [1.21, 4.39, 16.11], [3.71, 0.88, 16.11], [2.46, 2.64, 16.12], [3.71, 3.54, 17.69], [1.21, 1.74, 17.69], [0.0, 5.28, 17.65], [3.69, 0.94, 19.14], [1.24, 4.34, 19.14], [2.46, 2.64, 19.19], [3.7, 3.95, 31.51], [3.7, 1.32, 31.41], [3.69, 1.32, 28.95], [3.69, 3.96, 29.1], [3.69, 3.96, 26.41], [3.69, 1.32, 26.42], [3.69, 1.33, 23.83], [3.71, 4.0, 23.82], [3.68, 3.87, 21.21], [3.73, 1.16, 21.29], [1.24, 1.31, 31.51], [1.23, 3.96, 31.41], [1.23, 3.96, 28.95], [1.23, 1.32, 29.1], [1.23, 1.32, 26.41], [1.23, 3.96, 26.42], [1.23, 3.95, 23.83], [1.22, 1.28, 23.82], [1.25, 1.41, 21.21], [1.19, 4.12, 21.29]], "largest_force_eV_per_A": 0.01}, "run_times": ["structure search with the learned potential PET-MAD and D3 (47 atoms): 107 s on 16 vCPUs (AMD EPYC).", "r²SCAN+rVV10 relaxation of a slab in our DFT code, 2 runs (20 to 47 atoms): 200 to 631 s each on 16 vCPUs (AMD EPYC, Intel Xeon).", "r²SCAN+rVV10 single point of a slab in our DFT code, 2 runs (20 to 47 atoms): 79 to 252 s each on 16 vCPUs (AMD EPYC).", "r²SCAN+rVV10 relaxation of a slab in our DFT code (27 atoms): 78 s on 16 vCPUs (Intel Xeon).", "r²SCAN+rVV10 single point of a slab in our DFT code (27 atoms): 35 s on 16 vCPUs (AMD EPYC)."]}